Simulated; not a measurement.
{"material": "amorphous SiO₂/largely crystalline HfO₂ with an oxide layer of 75% Dy and 25% Rb", "family": "dipole layers between amorphous silica and largely crystalline hafnia", "design": {"dopant": "Rb", "codopant": "Dy", "share": 75}, "added_cations_1e14_per_cm2": {"Dy": 5.44, "Rb": 1.81}, "method": "Learned potentials made this structure. NEP89 quenched the two films, and PET-MAD relaxed them, and then, with every mass set to 25 u, melted the middle of the stack at 5000 K, held it at 3200 K for 4.5 ps, cooled it to 1400 K in 9 ps and then to 100 K, and relaxed it. r²SCAN in our DFT code at 500 eV (PAW, Γ point, dipole correction) then relaxed it for up to 12 steps, towards 0.12 eV/Å. Atoms tagged 0 stayed where the potentials put them, and those tagged 2 moved as one body. The undoped stacks' and crystalline oxides' values were calculated beforehand in our DFT code, with the same PAW files. A threshold shift is the vacuum step of a blank, which is the same stack with a layer of HfO₂, less this stack's. The learned potential is poor for open 4f shells, so it melted Y in place of Dy, and only the DFT relaxation tells the two apart. There Dy is trivalent, with its 4f electrons held in the core, so their levels are left out of the gap.", "check_against_measurements": "This method missed its check: for six elements, differences between mean shifts were 0.32 V off, where 0.25 was allowed and predicting no change gives 0.44. That supports a large change's direction, and not its size. The other quantities are unchecked. Measured with Dy alone, in other stacks: about −0.25 V from a 1 nm cap, of which an unknown share reached the interface (Van Elshocht et al., Journal of Vacuum Science and Technology B 27, 209, 2009). No measured shift was compared for Rb.", "limits": "There is no silicon channel, gate metal or fixed charge, and the layer was put at the interface by hand. The potentials have no explicit long-range electrostatics. PET-MAD's energies favour large dipoles more than r²SCAN's do, so it probably exaggerates differences between layers. The slab's free faces can set its gap. The melt's height is fixed by an assumed volume for each oxide, which the added thickness mostly repeats.", "note": "This is one small glass. Its step scatters from glass to glass by 0.6 to 1.2 V, depending on the layer, so only the mean of many is a prediction. A state's shares are as our DFT code divides it among the atoms, and another division would give other shares.", "caution": "Some of these results are doubtful; see the notes after them.", "zero_of_the_shifts": "The blank only adds HfO₂ to HfO₂, which should shift nothing, yet its vacuum step lies 0.26 ± 0.05 V from that of the stack with no layer, for an unknown cause. So the zero of these shifts is unsure by about that much, and those from the blank were mostly more negative than the measured ones.", "threshold_shift_of_all_cells_V": {"mean": -0.789, "standard_error": 0.092, "cells": 127, "mean_from_the_stack_with_no_layer": -0.521}, "r2SCAN": {"vacuum_step_hafnia_less_silica_eV": -0.83, "slab_gap_eV": 4.395, "highest_filled_state_shares": {"Si": 0.0, "O": 0.94, "Hf": 0.05, "Dy": 0.01, "Rb": 0.0}, "lowest_empty_state_shares": {"Si": 0.0, "O": 0.41, "Hf": 0.59, "Dy": 0.0, "Rb": 0.0}, "threshold_shift_V": -0.643, "largest_force_left_eV_per_angstrom": 0.084, "dopants": {"Dy": {"effective_coordination_number": 5.29, "oxygen_bond_angstrom": 2.255, "share_of_its_oxygens_on_Si": 0.31, "share_of_its_oxygens_on_Hf": 0.73}, "Rb": {"effective_coordination_number": 7.13, "oxygen_bond_angstrom": 3.097, "share_of_its_oxygens_on_Si": 0.5, "share_of_its_oxygens_on_Hf": 0.56}}, "Si_O_Si_bridges": 43, "oxygens_on_one_Si": 10, "O_O_bonds": 0}, "structure_from_the_learned_potentials": {"cell_angstrom": [10.5, 10.5, 29.0], "elements": "Si Si O O O O O Si O O Si O O O Si O O O Si O O Si Si O O O O Si O O O O Si O Si O Si O Si O O O O O Si O Si Si Si O O Si Si O O O O O O Si O O O O O Si O Si Si O Si O O O O Hf O Hf Hf Hf O O O O O O Hf Hf Hf O O O Hf Hf Hf O O O O O Hf O O O O Hf Hf O O Hf O Hf O O O Hf Hf O O O Hf Hf O O Hf O Hf Hf O Hf O Hf O O O O O O O O O O O O Dy O O O Dy O O Dy Dy Rb O Dy O Rb O O Dy O", "tags": "000111010100000011001001000110110001111011011111100000000101101100010110222122122112112112122112112122221111222212121212121111222122111111112222111111111111111111", "positions_angstrom": [[7.484, 8.54, 6.093], [7.099, 0.85, 6.081], [1.597, 6.34, 5.75], [6.306, 3.41, 14.655], [6.064, 3.355, 12.011], [8.561, 0.456, 11.663], [4.735, 9.194, 8.759], [2.249, 10.221, 11.058], [6.748, 2.186, 5.215], [3.036, 0.911, 10.206], [2.865, 2.581, 6.218], [6.34, 3.605, 7.325], [8.898, 7.745, 6.139], [1.711, 3.65, 5.781], [1.023, 4.974, 6.392], [5.766, 0.5, 6.981], [2.748, 5.846, 12.543], [8.727, 7.203, 13.994], [5.43, 6.338, 5.856], [4.28, 2.982, 5.578], [7.378, 2.228, 10.044], [6.027, 9.98, 8.231], [9.657, 0.68, 7.911], [10.16, 2.471, 11.336], [5.428, 6.012, 7.471], [2.886, 7.628, 7.707], [1.308, 4.886, 7.994], [3.503, 5.349, 13.909], [1.356, 6.394, 10.315], [9.919, 5.189, 6.2], [6.571, 10.419, 9.716], [0.096, 5.786, 12.54], [6.574, 5.019, 8.108], [10.076, 2.051, 8.706], [5.82, 3.424, 5.784], [1.793, 3.105, 9.99], [7.935, 0.683, 10.155], [3.886, 3.764, 13.552], [1.411, 6.568, 11.94], [6.456, 7.503, 5.427], [4.792, 1.478, 13.571], [10.069, 4.558, 9.718], [7.07, 8.876, 7.641], [1.324, 8.045, 12.499], [6.121, 3.237, 10.402], [6.477, 4.665, 9.678], [9.908, 6.097, 13.959], [5.368, 2.972, 13.444], [10.122, 0.971, 12.002], [3.097, 2.569, 7.817], [2.08, 8.963, 5.621], [1.762, 10.338, 6.452], [2.645, 7.499, 6.103], [8.332, 1.097, 7.101], [2.472, 10.2, 7.895], [7.482, 9.965, 5.281], [10.321, 6.966, 8.151], [2.57, 8.9, 10.141], [4.007, 6.961, 5.413], [0.51, 5.765, 9.107], [2.794, 10.256, 12.586], [2.395, 1.121, 5.697], [9.046, 10.406, 9.198], [4.62, 2.858, 9.88], [0.201, 0.15, 6.781], [9.241, 6.435, 7.03], [7.943, 5.784, 7.721], [0.151, 3.036, 9.89], [3.154, 8.936, 8.629], [0.665, 0.094, 11.1], [3.135, 2.347, 9.441], [5.884, 4.93, 5.129], [5.595, 4.186, 21.855], [5.598, 7.687, 21.848], [8.123, 0.693, 22.049], [8.146, 5.926, 18.406], [8.12, 7.691, 22.046], [4.339, 0.686, 23.432], [5.203, 0.899, 19.737], [9.588, 4.189, 23.444], [2.869, 7.683, 22.039], [1.476, 7.452, 18.069], [4.399, 2.694, 19.292], [0.348, 0.699, 21.851], [4.004, 7.867, 18.503], [9.602, 5.843, 19.836], [4.34, 4.184, 23.438], [0.806, 4.623, 16.092], [7.581, 9.423, 18.309], [5.629, 2.438, 23.812], [8.961, 2.004, 16.346], [0.344, 4.187, 21.861], [9.589, 7.69, 23.433], [9.052, 7.94, 15.879], [0.399, 4.176, 19.589], [3.189, 2.432, 23.867], [4.288, 5.759, 20.07], [9.221, 7.875, 18.181], [0.38, 9.441, 23.795], [6.77, 2.475, 20.257], [1.757, 9.437, 22.328], [0.347, 7.685, 21.85], [2.873, 0.69, 22.042], [3.19, 9.434, 23.853], [10.431, 9.426, 15.61], [0.274, 7.569, 19.64], [5.6, 4.163, 19.686], [7.026, 4.144, 18.114], [8.439, 5.945, 23.866], [9.592, 0.69, 23.436], [5.6, 0.697, 21.853], [1.753, 2.437, 22.341], [6.634, 7.519, 18.217], [5.628, 9.438, 23.8], [4.499, 5.399, 17.435], [7.005, 5.939, 22.337], [0.392, 0.864, 19.673], [8.12, 4.19, 22.058], [7.852, 6.214, 16.368], [3.19, 5.939, 23.864], [5.439, 7.494, 19.816], [7.007, 9.441, 22.336], [1.571, 2.484, 20.22], [9.685, 4.598, 17.565], [0.172, 1.001, 15.844], [9.686, 2.593, 19.66], [4.338, 7.684, 23.427], [1.752, 5.934, 22.34], [8.442, 9.44, 23.864], [2.97, 6.047, 18.545], [0.379, 5.941, 23.812], [7.005, 2.44, 22.343], [1.125, 9.423, 20.075], [7.54, 9.132, 16.297], [0.923, 0.708, 17.736], [3.682, 0.005, 19.05], [1.725, 4.478, 17.964], [9.03, 0.09, 19.036], [6.47, 9.361, 20.132], [2.205, 0.337, 15.362], [8.441, 2.439, 23.871], [5.628, 5.938, 23.804], [0.381, 2.436, 23.815], [2.869, 4.186, 22.055], [1.858, 8.829, 14.417], [0.108, 1.013, 13.539], [1.183, 2.777, 15.469], [0.338, 6.685, 15.233], [7.959, 4.019, 15.785], [3.465, 8.382, 15.858], [1.591, 5.96, 20.202], [8.077, 2.121, 18.417], [2.551, 9.442, 17.622], [3.953, 2.723, 16.666], [6.436, 0.622, 18.144], [5.195, 7.076, 16.275], [6.867, 5.932, 20.166], [5.943, 9.563, 12.902], [4.775, 6.227, 14.312], [9.659, 4.61, 14.616], [2.581, 1.66, 13.736], [2.481, 5.194, 15.16]]}, "structure_after_r2SCAN": {"cell_angstrom": [10.5, 10.5, 29.0], "elements": "Si Si O O O O O Si O O Si O O O Si O O O Si O O Si Si O O O O Si O O O O Si O Si O Si O Si O O O O O Si O Si Si Si O O Si Si O O O O O O Si O O O O O Si O Si Si O Si O O O O Hf O Hf Hf Hf O O O O O O Hf Hf Hf O O O Hf Hf Hf O O O O O Hf O O O O Hf Hf O O Hf O Hf O O O Hf Hf O O O Hf Hf O O Hf O Hf Hf O Hf O Hf O O O O O O O O O O O O Dy O O O Dy O O Dy Dy Rb O Dy O Rb O O Dy O", "tags": "000111010100000011001001000110110001111011011111100000000101101100010110222122122112112112122112112122221111222212121212121111222122111111112222111111111111111111", "positions_angstrom": [[7.484, 8.54, 6.093], [7.099, 0.85, 6.081], [1.597, 6.34, 5.75], [6.083, 3.433, 14.612], [6.074, 3.416, 11.975], [8.525, 0.487, 11.615], [4.735, 9.194, 8.759], [2.191, 10.243, 10.984], [6.748, 2.186, 5.215], [3.03, 0.922, 10.173], [2.865, 2.581, 6.218], [6.34, 3.605, 7.325], [8.898, 7.745, 6.139], [1.711, 3.65, 5.781], [1.023, 4.974, 6.392], [5.766, 0.5, 6.981], [2.759, 6.151, 12.491], [8.679, 7.359, 13.642], [5.43, 6.338, 5.856], [4.28, 2.982, 5.578], [7.353, 2.248, 9.991], [6.027, 9.98, 8.231], [9.657, 0.68, 7.911], [10.116, 2.522, 11.302], [5.428, 6.012, 7.471], [2.886, 7.628, 7.707], [1.308, 4.886, 7.994], [3.49, 5.474, 13.783], [1.448, 6.42, 10.203], [9.919, 5.189, 6.2], [6.544, 10.436, 9.707], [0.118, 5.829, 12.334], [6.574, 5.019, 8.108], [10.076, 2.051, 8.706], [5.82, 3.424, 5.784], [1.785, 3.121, 9.991], [7.902, 0.703, 10.116], [3.768, 3.883, 13.342], [1.39, 6.708, 11.803], [6.456, 7.503, 5.427], [4.644, 1.562, 13.367], [10.064, 4.586, 9.698], [7.07, 8.876, 7.641], [1.105, 8.19, 12.269], [6.112, 3.261, 10.375], [6.469, 4.696, 9.676], [9.822, 6.222, 13.674], [5.236, 3.046, 13.328], [10.078, 0.997, 11.885], [3.097, 2.569, 7.817], [2.08, 8.963, 5.621], [1.762, 10.338, 6.452], [2.645, 7.499, 6.103], [8.332, 1.097, 7.101], [2.472, 10.2, 7.895], [7.482, 9.965, 5.281], [10.321, 6.966, 8.151], [2.552, 8.907, 10.123], [4.007, 6.961, 5.413], [0.516, 5.776, 9.086], [2.698, 10.286, 12.511], [2.395, 1.121, 5.697], [9.016, 10.404, 9.176], [4.601, 2.89, 9.882], [0.201, 0.15, 6.781], [9.241, 6.435, 7.03], [7.943, 5.784, 7.721], [0.143, 3.066, 9.868], [3.154, 8.936, 8.629], [0.623, 0.17, 10.94], [3.128, 2.366, 9.435], [5.884, 4.93, 5.129], [5.407, 4.415, 21.472], [5.409, 7.915, 21.466], [7.934, 0.922, 21.667], [8.0, 6.144, 18.081], [7.932, 7.92, 21.664], [4.15, 0.915, 23.05], [5.072, 1.119, 19.383], [9.4, 4.418, 23.062], [2.68, 7.912, 21.657], [1.346, 7.653, 17.717], [4.211, 2.882, 18.981], [0.16, 0.928, 21.468], [3.888, 7.977, 18.036], [9.435, 6.078, 19.503], [4.152, 4.413, 23.055], [0.688, 4.776, 15.797], [7.431, 9.657, 17.918], [5.44, 2.667, 23.43], [8.883, 2.218, 16.045], [0.156, 4.415, 21.479], [9.4, 7.918, 23.051], [8.915, 8.113, 15.542], [0.212, 4.382, 19.234], [3.001, 2.661, 23.484], [4.083, 6.039, 19.817], [9.08, 8.08, 17.814], [0.192, 9.67, 23.413], [6.59, 2.715, 19.863], [1.569, 9.666, 21.946], [0.158, 7.914, 21.468], [2.684, 0.918, 21.659], [3.002, 9.663, 23.471], [10.332, 9.575, 15.407], [0.119, 7.8, 19.261], [5.37, 4.428, 19.236], [6.948, 4.356, 17.752], [8.251, 6.173, 23.483], [9.404, 0.919, 23.053], [5.411, 0.925, 21.47], [1.565, 2.665, 21.958], [6.507, 7.745, 17.86], [5.44, 9.666, 23.417], [4.5, 5.437, 17.388], [6.816, 6.168, 21.955], [0.226, 1.08, 19.329], [7.932, 4.418, 21.676], [7.716, 6.409, 16.032], [3.002, 6.168, 23.481], [5.279, 7.73, 19.444], [6.819, 9.67, 21.954], [1.399, 2.708, 19.841], [9.584, 4.804, 17.253], [0.059, 1.171, 15.603], [9.513, 2.796, 19.333], [4.149, 7.913, 23.045], [1.564, 6.162, 21.958], [8.253, 9.669, 23.482], [2.805, 6.222, 18.258], [0.191, 6.17, 23.429], [6.816, 2.669, 21.96], [0.981, 9.635, 19.712], [7.42, 9.32, 15.905], [0.862, 0.914, 17.443], [3.635, 0.079, 18.711], [1.606, 4.643, 17.654], [8.899, 0.301, 18.626], [6.353, 9.576, 19.759], [2.134, 0.466, 15.186], [8.253, 2.668, 23.489], [5.44, 6.167, 23.422], [0.192, 2.665, 23.432], [2.681, 4.414, 21.673], [1.71, 8.959, 14.188], [0.097, 0.994, 13.398], [1.078, 2.939, 15.138], [0.247, 6.807, 14.949], [7.811, 4.208, 15.505], [3.401, 8.499, 15.482], [1.414, 6.181, 19.829], [7.909, 2.334, 18.082], [2.446, 9.627, 17.257], [3.747, 2.815, 16.408], [6.291, 0.834, 17.765], [5.08, 7.191, 16.066], [6.675, 6.159, 19.779], [5.668, 9.522, 12.852], [4.848, 6.22, 14.157], [9.523, 4.753, 14.333], [2.468, 1.764, 13.54], [2.486, 5.365, 15.058]]}, "notes_on_the_results": {"known_limit": "Where our DFT code holds a lanthanide's 4f shell in the core, it uses pslibrary's PAW files with an added f projector. That projector was set by agreement with VASP, so a repeat in VASP isn't wholly independent. "}, "run_times": ["melt and quench of 2 cells with the learned potential PET-MAD, 64 runs (162 atoms): 2,013 to 7,165 s each on 4 vCPUs (AMD EPYC, Intel Xeon).", "r²SCAN relaxation in our DFT code, 127 runs (162 atoms): 134 to 1,082 s each on 16 vCPUs (AMD EPYC, Intel Xeon).", "HSE06 single point in our DFT code, 4 runs (162 atoms): 441 to 840 s each on 16 vCPUs (AMD EPYC, Intel Xeon)."]}